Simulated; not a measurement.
{"formula": "MnNiSb", "space_group": "F-43m", "property": "magnetic ground state among collinear orders", "method": {"name": "r²SCAN", "program": "dft", "known_error": "On metals of V to Ni other than oxides and halides in our tests, it told rightly whether a magnet has a net moment or is an antiferromagnet in 82 of 96, made strong magnets' net moments 14% too large on average, and gave moments to 13 of 22 that have no magnetic order."}, "notes": ["The moments are spins alone, and a site's is that within a sphere whose radius is about 0.4 of its atom's shortest bond.", "The values with spin–orbit coupling rest on a further run, with no atom moved and the spins started along c. All the others leave it out.", "The polarisation is averaged over about 0.1 eV.", "Moments that are too large can reverse the polarisation's sign, as they do in iron.", "In our tests r²SCAN made most magnetic metals' net moments too large, a few by over half. A weak moment can be several times too large, and even a large one may not be real.", "r²SCAN's large moments on Mn made several metals' volumes over 5% too large in our tests."], "caution": "Some of these results are doubtful; see the notes after them.", "values": {"magnetic_order": "ferromagnetic", "kind_of_order_is_decided_in_this_method": true, "net_moment_μB_per_formula_unit": 4.06, "magnetisation_T": 0.93, "site_moments_μB": {"Mn": 3.88, "Ni": 0.18, "Sb": -0.06}, "spin_polarisation_at_fermi_level_percent": 56, "with_spin_orbit": {"sizes_of_spin_moments_μB": {"Mn": 3.88, "Ni": 0.18}, "net_spin_moment_μB_per_formula_unit": 4.06}, "without_it_on_the_same_k_points": {"sizes_of_spin_moments_μB": {"Mn": 3.88, "Ni": 0.18}, "net_spin_moment_μB_per_formula_unit": 4.06}, "list_of_orders": [{"order": "parallel spins", "energy_meV_per_magnetic_atom": 0}, {"order": "spins opposed in 1/4 of the Mn–Mn pairs at 4.16 Å and half at 5.89 Å", "energy_meV_per_magnetic_atom": 83}, {"order": "spins opposed in 2/3 of the Mn–Mn pairs at 4.16 Å and none at 5.89 Å", "energy_meV_per_magnetic_atom": 162}, {"order": "spins opposed in 2/3 of the Mn–Mn pairs at 4.16 Å and 1/3 at 5.89 Å", "energy_meV_per_magnetic_atom": 187}]}, "measured": ["The measured magnetic order is ferromagnetic, by SQUID magnetometry, on a single crystal (Singh et al., Advanced Science, 2024).", "The measured net moment is 4.02 μB per formula unit, at 5 K, by SQUID magnetometry, on a polycrystal of several large grains (Ritchie et al., Physical Review B, 2003).", "The measured ordered moment of its Mn atoms is 3.79 μB, at 15 K, by polarised neutron scattering (quoted by Katsnelson et al., arXiv:0711.0872, 2007).", "The measured ordered moment of its Ni atoms is 0.19 μB, at 15 K, by polarised neutron scattering (quoted by Katsnelson et al., arXiv:0711.0872, 2007).", "A real order can be non-collinear, or repeat over a longer distance than any of the few arrangements that are calculated.", "A measured moment includes the orbital part, which a calculation without spin–orbit coupling leaves out.", "An ordered moment that is measured by neutrons includes the orbital part, and in an antiferromagnet is lowered by zero-point fluctuations of the spins, while a calculated one is the spin within a sphere.", "Measured: ordered moment 3.85 μB (half-Heusler, for Mn, spin moment only, XMCD sum rules).", "Measured: ordered moment 0.19 μB (for Ni, 15 K, polarized neutron scattering).", "Measured: ordered moment 3.85 μB (for Mn, XMCD sum rules).", "Measured: saturation magnetisation 0.892 T (Heusler).", "Measured: saturation magnetisation 0.84 T (cubic, 298 K).", "Measured: saturation moment per atom 1.33 μB (C1_b half-Heusler).", "Measured: saturation moment per atom 1.34 μB (polycrystal, 5 K, SQUID magnetometry)."], "structure": {"cell": {"a": 5.89}, "sites": [["Mn", "4a", 0, 0, 0], ["Ni", "4c", 0.25, 0.25, 0.25], ["Sb", "4b", 0.5, 0.5, 0.5]], "relaxed_in": "r²SCAN", "starting_structure": "a measured one from the Crystallography Open Database"}, "ground_state": {"method": "r²SCAN", "program": "dft", "energy_above_hull_meV_per_atom": 0}, "notes_on_the_results": {"notes": ["By their coarse meshes of k-points, the list's energies can be several meV off.", "Learned potentials relaxed some other structures of this formula and put them higher, and DFT didn't calculate them, so one may still be lower.", "This is the lowest state found from five collinear starts. The list's distances and energies, per Mn, are from rougher runs with fewer k-points, on the structure relaxed from parallel spins. With the two compared states relaxed and with the full k-points, the best other state of short period lies 162 meV per Mn higher. An order that turns over less often, as with two layers up and two down, lies closer to parallel spins, at +83 meV per Mn in the rougher runs, but isn't counted as the best other state. The list leaves out further states, from +199 up.", "It isn't a half-metal: the minority spin has a gap of 0.53 eV, but the Fermi level lies 0.22 eV below it."]}}